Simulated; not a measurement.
{"formula": "C10H9Br4N3Pt", "space_group": "P2_1/m", "property": "relaxed structure and formation energy", "method": {"name": "r²SCAN+rVV10", "program": "dft", "known_error": "On molecular and organic crystals with hydrogen in our tests, none with a Hubbard U, it put 14 formation energies 0.1 eV per atom below their measured enthalpies, and made volumes 5% too small, on average. Its competing phases and elements may have used any of our builds. Put on one zero, their energies agreed within 0.13 meV per atom in nine of ten, but about one magnetic run in fifty ended in another state."}, "notes": ["The values with spin–orbit coupling rest on a further run, with no atom moved. All the others leave it out.", "The hull is built from a list of measured and predicted phases of these elements, in the same method. Most of those were relaxed by a learned potential and then loosely by DFT, which in a few left the potential's cell as it was.", "In our tests the cohesive energies of 22 transition metals missed by 0.4 eV per atom on average, and a compound carries its elements' errors in proportion.", "The formation energy leaves out zero-point energy, which matters with so much hydrogen, and in our tests those of compounds rich in N–H bonds lay 0.06 to 0.19 eV per atom below their measured enthalpies.", "The cohesive energy is relative to free atoms, and not to free molecules.", "An organic compound can lie far above the hull and still keep, since its bonds change only over high barriers.", "The groups are judged by their atoms' distances, and leave out bonds to metals.", "A label such as C1 counts that element's sites, in the structure's order.", "The formation energy is relative to fcc Pt, graphite, N₂ molecules, H₂ molecules and solid Br₂.", "Our list of phases has no other structure of this formula, so none was compared."], "caution": "Some of these results are doubtful; see the notes after them.", "structure": {"cell": {"a": 6.662, "b": 14.237, "c": 7.822, "beta": 112.55}, "sites": [["Pt", "2e", 0.0221, 0.25, 0.3105], ["C", "4f", 0.1696, 0.1634, 0.0317], ["C", "4f", 0.2204, 0.0889, 0.9389], ["C", "4f", 0.2295, 0.0674, 0.2883], ["C", "4f", 0.2765, 0.0032, 0.0254], ["C", "4f", 0.2892, 0.5071, 0.2064], ["N", "2e", 0.1272, 0.25, 0.9479], ["N", "4f", 0.1624, 0.1501, 0.1996], ["H", "2e", 0.1293, 0.25, 0.8186], ["H", "4f", 0.2162, 0.1008, 0.8008], ["H", "4f", 0.2263, 0.0628, 0.4251], ["H", "4f", 0.3127, 0.5552, 0.9534], ["H", "4f", 0.338, 0.5728, 0.2808], ["Br", "2e", 0.3567, 0.25, 0.5972], ["Br", "2e", 0.6851, 0.25, 0.0237], ["Br", "4f", 0.1497, 0.6303, 0.5622]], "relaxed_in": "r²SCAN+rVV10", "before_relaxation": {"source": "a measured one from the Crystallography Open Database", "space_group": "P2_1/m", "cell": {"a": 6.788, "b": 14.286, "c": 7.889, "beta": 113.56}, "sites": [["Pt", "2e", 0.0224, 0.25, 0.314], ["C", "4f", 0.173, 0.1634, 0.0426], ["C", "4f", 0.2249, 0.089, 0.952], ["C", "4f", 0.228, 0.0668, 0.2949], ["C", "4f", 0.2786, 0.0046, 0.0396], ["C", "4f", 0.2881, 0.5059, 0.2148], ["N", "2e", 0.1284, 0.25, 0.9576], ["N", "4f", 0.1651, 0.15, 0.2074], ["H", "2e", 0.1473, 0.25, 0.8485], ["H", "4f", 0.2227, 0.0972, 0.8318], ["H", "4f", 0.2303, 0.0591, 0.4153], ["H", "4f", 0.3095, 0.5471, 0.9784], ["H", "4f", 0.3358, 0.5632, 0.2797], ["Br", "2e", 0.3493, 0.25, 0.6029], ["Br", "2e", 0.6944, 0.25, 0.0261], ["Br", "4f", 0.1476, 0.6318, 0.5649]]}}, "values": {"formation_energy_eV_per_atom": -0.122, "energy_above_hull_meV_per_atom": 215, "cohesive_energy_eV_per_atom": 4.73, "band_gap_eV": 1.26, "gap_is_direct": true, "least_direct_gap_eV": 1.26, "density_g_per_cm3": 3.32, "volume_Å3_per_atom": 12.69, "magnetic_order": "none", "formation_energy_with_spin_orbit_eV_per_atom": -0.122, "band_gap_with_spin_orbit_eV": 1.29, "least_direct_gap_with_spin_orbit_eV": 1.29, "covalent_groups_of_non_metals_per_formula_unit": {"C10H9N3": 1}, "dimensions_of_bonding": 0, "is_polar": false, "nearest_neighbours_Å": {"N–H": 1.02, "C–H": 1.08, "C–N": 1.35, "Pt–N": 2.07, "Pt–Br": 2.47}, "neighbours": {"Pt": "2 N at 2.07 Å (87° apart) and 4 Br (2 at 2.47, 1 at 2.48 and 1 at 2.49 Å) [PtN₂Br₄ octahedron]", "C1": "2 N at 1.35 and 1.37 Å and 1 C at 1.40 Å", "C2, C4 and C5": "1 H at 1.08 Å and 2 C at 1.37 to 1.40 Å (C–C–C 118 to 120°)", "C3": "1 H at 1.08 Å, 1 N at 1.35 Å and 1 C at 1.37 Å (N–C–C 122°)", "N1": "1 H at 1.02 Å and 2 C at 1.37 Å (C–N–C 128°)", "N2": "2 C at 1.35 Å (120° apart) and 1 Pt at 2.07 Å", "H1": "1 N at 1.02 Å, facing 1 Br at 2.70 Å (N–H···Br 150°)", "H2, H3, H4 and H5": "1 C at 1.08 Å", "Br1, Br2 and Br3": "1 Pt at 2.47 to 2.49 Å"}, "lowest_mixture_of_other_formulas": [{"formula": "C", "share_of_atoms": 0.37}, {"formula": "NH4Br", "space_group": "P-43m", "share_of_atoms": 0.306, "formation_energy_eV_per_atom": -0.6, "structure_is_from": "the Materials Project"}, {"formula": "(NH4)2PtBr6", "space_group": "Fm-3m", "share_of_atoms": 0.276, "formation_energy_eV_per_atom": -0.554, "structure_is_by_analogy": true}, {"formula": "N2", "space_group": "P4_2/mnm", "share_of_atoms": 0.028, "formation_energy_eV_per_atom": -0.047, "structure_is_from": "the Materials Project"}, {"formula": "Pt", "share_of_atoms": 0.021}], "energy_above_that_mixture_meV_per_atom": 215}, "measured": ["Measured at 200 K: a = 6.788 Å, b = 14.286 Å, c = 7.889 Å and β = 113.56° (Ha, Acta Crystallographica E, 2012; COD 2236341). The relaxed volume is 2.3% smaller. In the measured cell, the relaxed fractional coordinates put every atom but H within 0.11 Å of its measured place, and every H within 0.24 Å. A measured place of H is often rough, above all where it was found with X-rays, which hardly see H and put it too near the atom that it is bonded to."], "notes_on_the_results": {"notes": ["DFT reaches this structure both by itself and after a learned potential has taken the relaxation's first steps. No distortion of lower symmetry was looked for, except any that an order of spins or orbitals brings, so the crystal may be unstable against one.", "The strongest bonds, judged by their lengths, form separate PtC₁₀N₃H₉Br₄ groups, and the shortest contact between those is H–Br at 2.70 Å. Between atoms other than H it is C–C at 3.15 Å.", "No moments survive from a start with parallel spins.", "The band gap is direct, at the zone-boundary point k = (0.5, 0, −0.5). The valence bands are as high at a point near k = (0.39, 0, 0.31), to within 0.01 eV. Here k is in the reciprocal axes of the conventional cell.", "In our tests on crystals of molecules, so narrow a gap in r²SCAN+rVV10 was typically 25 to 40% narrower than HSE06's."]}, "run_times": {"relaxation_and_ground_state": ["The learned potential PET-MAD, first guess at the structure, which DFT may not use (54 atoms): 24 s on 4 vCPUs (AMD EPYC).", "r²SCAN+rVV10 single point, 3 runs (54 atoms): from 6 s (12 k-points) to 14 s (20 k-points, spin-polarised) on 16 vCPUs (AMD EPYC), summing to 33 s.", "r²SCAN+rVV10 relaxation, 4 runs (54 atoms): from 10 s (12 k-points, 5 steps) to 25 s (12 k-points, 10 steps) on 16 vCPUs (AMD EPYC), summing to 63 s.", "r²SCAN+rVV10 single point with band energies, 2 runs (54 atoms, 20 k-points): 10 s (bands at 22 k-points) and 15 s (bands at 50 k-points) on 16 vCPUs (AMD EPYC).", "r²SCAN+rVV10+SOC single point with band energies (54 atoms, 12 k-points, bands at 12 k-points): 17 s on 16 vCPUs (AMD EPYC).", "Together these used 38 vCPU-minutes."]}}